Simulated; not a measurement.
{"material": "amorphous C₅₁H₂₉Si₁₅O₅ at 2.197 g/cm³", "family": "covalent amorphous films", "design": {"base": "C", "second": "Si", "second_percent": 15, "third": "H", "third_percent": 29, "fourth": "O", "fourth_percent": 5, "packing": 87}, "nominal_atomic_percent": {"C": 51.0, "H": 29.0, "O": 5.0, "Si": 15.0}, "method": "One cell of this glass, which learned potentials quenched from the melt and DFT then relaxed. One cell's values scatter about the glass's. Springs hindered gas molecules from forming while it was hot, and O from bonding to C or H. The density is an input. So fast a quench leaves far more dangling bonds than a real film has, and the composition may really crystallise or unmix. VASP then calculated the cells in r²SCAN+rVV10 at one k-point, without spin. A cell counts as relaxed if no force is over 0.15 eV/Å. A learned potential proposes how the ions follow a strain or a field, and directions in which it slides are pinned. That can leave one cell's modulus a fifth too high. The moduli are Voigt's averages, an upper bound. Neighbours are counted within 0.4 Å of the sum of their covalent radii but not across four-membered rings, and their means are over the atoms other than hydrogen. The mean bond length averages each kind of bond's median, and leaves out bonds to hydrogen. The formation energy is from the elements' crystals and molecules, whose runs had their own cutoff and k-meshes, with no correction. The electrons' responses are plain r²SCAN's. The spectrum is of independent electrons on a finer mesh, with the empty bands raised by HSE06's shift. The index is at 633 nm, from ε∞ in a finite field, with that spectrum's dispersion. A defect's absorption can pull a cell's index below √ε∞.", "check_against_measurements": {"summary": "Against measurements on deposited films, at their measured densities, this method's mean error, and its root-mean-square error in a change, were: Young's modulus 15% high and 31% (9 cases, and 4 with no value); index 31% high and 76% (10 cases, and 7 with no value); dielectric constant κ 4% low and 23% (13 cases, and 1 with no value). Over amorphous materials of all sorts, they were 1% high and 2% for 50 bond lengths, and 1% high and 13% for 53 coordination numbers. The index did no better than predicting no change. No formation energy or thermal conductivity was compared.", "properties": {"Young's modulus": {"bar": "missed, with an error in a change of 31%, against a bar of 22% and 143% for predicting no change", "least_change_taken_as_resolved": "37%"}, "dielectric constant κ": {"bar": "missed, with an error in a change of 23%, against a bar of 15% and 40% for predicting no change", "least_change_taken_as_resolved": "27%"}, "mean bond length": {"bar": "missed, with an error in a change of 2.7% among films, against a bar of 2% and 22% for predicting no change", "least_change_taken_as_resolved": "4%"}, "mean coordination number": {"bar": "missed, with an error in a change of 13% (15% among films), against a bar of 10% and 69% for predicting no change", "least_change_taken_as_resolved": "17%"}}, "failed": {"refractive index": "an error in a change of 76%, against a bar of 3.5% and 18% for predicting no change"}}, "atoms_in_the_cell": {"C": 63, "H": 36, "O": 6, "Si": 18}, "density_g_per_cm3": 2.197, "youngs_modulus_gpa": 150.423, "mean_coordination": 3.494, "mean_bond_length_angstrom": 1.674, "formation_energy_ev_per_atom": -0.021, "pressure_gpa": 1.575, "bulk_modulus_gpa": 105.567, "shear_modulus_gpa": 59.573, "failures": [], "structure_from_the_learned_potential": {"cubic_cell_side_angstrom": 10.177, "positions_angstrom": {"C": [[7.842, 1.783, 6.083], [7.02, 5.836, 5.274], [0.391, 7.047, 7.274], [2.336, 8.174, 5.743], [5.14, 7.398, 0.002], [1.608, 2.868, 7.002], [7.744, 4.698, 9.319], [7.438, 4.988, 7.99], [5.248, 1.5, 3.664], [0.508, 2.015, 4.687], [9.625, 6.243, 7.929], [3.936, 8.335, 7.772], [5.15, 3.46, 7.743], [9.842, 6.026, 9.31], [1.226, 0.788, 4.842], [0.963, 3.159, 5.571], [3.29, 8.717, 4.739], [5.542, 0.137, 0.791], [8.835, 1.302, 8.293], [10.165, 7.732, 6.112], [7.482, 4.5, 1.535], [3.837, 7.736, 3.849], [8.665, 5.312, 1.181], [8.427, 0.285, 9.395], [6.15, 4.923, 5.95], [8.648, 1.021, 6.846], [9.588, 6.025, 2.075], [7.136, 9.485, 8.926], [4.067, 0.523, 3.359], [5.618, 2.573, 8.989], [10.119, 9.652, 2.447], [0.926, 8.627, 5.57], [5.875, 10.122, 8.166], [8.801, 5.358, 9.993], [7.627, 8.371, 1.736], [0.526, 9.687, 4.775], [5.968, 3.035, 0.221], [8.081, 6.485, 6.04], [6.822, 4.248, 0.211], [6.977, 5.975, 3.898], [4.168, 7.93, 2.551], [2.603, 8.075, 7.198], [1.328, 5.62, 3.761], [1.942, 6.968, 9.316], [8.737, 8.255, 4.215], [3.032, 0.871, 9.773], [9.733, 9.268, 3.85], [6.694, 1.19, 3.147], [8.424, 1.263, 0.59], [6.209, 4.536, 7.283], [2.564, 0.847, 5.133], [0.689, 6.638, 10.036], [0.232, 5.016, 2.902], [0.297, 7.005, 1.246], [4.827, 7.122, 7.355], [8.382, 5.898, 7.303], [1.654, 7.361, 7.894], [9.622, 2.039, 3.697], [4.784, 9.511, 7.254], [2.913, 9.704, 0.42], [3.412, 10.041, 4.536], [8.898, 7.536, 5.512], [9.545, 9.437, 9.624]], "H": [[0.332, 9.956, 9.608], [9.903, 1.49, 8.452], [5.038, 3.34, 0.683], [2.398, 0.817, 8.881], [7.25, 2.536, 6.586], [5.199, 9.228, 6.286], [4.389, 6.57, 6.533], [9.709, 4.439, 3.506], [7.635, 8.79, 8.244], [7.826, 3.572, 2.03], [0.861, 3.154, 7.746], [8.356, 2.259, 8.494], [6.577, 2.23, 8.599], [5.176, 2.714, 6.93], [0.67, 4.309, 2.192], [9.592, 8.719, 8.806], [5.348, 4.504, 5.353], [0.887, 6.388, 4.396], [5.792, 7.484, 6.995], [2.057, 6.111, 3.12], [1.038, 9.598, 2.449], [2.255, 7.114, 5.482], [3.879, 6.73, 4.261], [8.627, 2.256, 0.173], [4.126, 0.186, 7.032], [1.163, 7.309, 1.832], [2.998, 1.823, 5.281], [6.291, 0.692, 7.497], [1.783, 1.804, 7.148], [6.045, 8.913, 4.098], [3.253, 1.186, 3.056], [6.033, 5.048, 0.079], [9.257, 0.239, 6.4], [5.288, 1.62, 4.754], [1.886, 9.491, 0.705], [0.087, 3.804, 5.728]], "O": [[3.348, 5.526, 1.009], [3.444, 3.653, 4.103], [1.018, 1.824, 1.312], [2.946, 5.039, 6.137], [3.545, 2.701, 1.751], [2.065, 3.716, 10.046]], "Si": [[4.166, 9.643, 1.84], [6.029, 5.023, 2.67], [2.408, 2.339, 0.645], [4.609, 6.488, 1.519], [6.417, 8.73, 0.313], [5.076, 6.11, 8.853], [4.525, 3.162, 2.998], [2.859, 5.163, 9.588], [9.822, 1.251, 1.983], [6.705, 1.465, 1.256], [2.198, 4.387, 4.826], [3.469, 8.159, 9.611], [4.878, 0.914, 9.395], [8.17, 6.993, 2.954], [7.996, 1.817, 4.267], [9.403, 8.612, 1.107], [3.122, 4.075, 7.499], [7.197, 9.385, 3.328]]}}, "structure_relaxed_by_dft": {"cubic_cell_side_angstrom": 10.177, "positions_angstrom": {"C": [[7.884, 1.838, 6.089], [7.018, 5.82, 5.273], [0.4, 7.024, 7.261], [2.313, 8.175, 5.735], [5.127, 7.391, 0.004], [1.603, 2.904, 6.997], [7.746, 4.695, 9.313], [7.434, 4.964, 7.978], [5.222, 1.528, 3.68], [0.529, 2.008, 4.673], [9.64, 6.223, 7.915], [3.955, 8.318, 7.761], [5.158, 3.444, 7.741], [9.866, 5.997, 9.302], [1.22, 0.807, 4.882], [0.965, 3.183, 5.565], [3.253, 8.733, 4.73], [5.54, 0.123, 0.792], [8.861, 1.269, 8.275], [10.141, 7.745, 6.124], [7.488, 4.485, 1.531], [3.786, 7.769, 3.845], [8.658, 5.316, 1.176], [8.441, 0.28, 9.399], [6.16, 4.889, 5.937], [8.56, 0.961, 6.851], [9.582, 6.03, 2.073], [7.158, 9.471, 8.919], [4.03, 0.565, 3.389], [5.646, 2.553, 8.973], [10.128, 9.663, 2.468], [0.908, 8.636, 5.58], [5.895, 10.096, 8.155], [8.802, 5.363, 9.99], [7.629, 8.366, 1.726], [0.521, 9.728, 4.809], [5.968, 3.032, 0.206], [8.064, 6.486, 6.046], [6.834, 4.232, 0.201], [6.96, 5.984, 3.893], [4.183, 7.959, 2.548], [2.608, 8.075, 7.189], [1.281, 5.655, 3.771], [1.949, 6.988, 9.321], [8.724, 8.291, 4.24], [3.034, 0.866, 9.735], [9.732, 9.281, 3.872], [6.672, 1.19, 3.16], [8.424, 1.264, 0.574], [6.234, 4.49, 7.268], [2.584, 0.834, 5.282], [0.704, 6.616, 10.033], [0.197, 5.019, 2.92], [0.311, 6.994, 1.247], [4.834, 7.08, 7.384], [8.383, 5.887, 7.29], [1.671, 7.357, 7.891], [9.604, 2.045, 3.671], [4.823, 9.468, 7.228], [2.901, 9.731, 0.416], [3.378, 10.08, 4.568], [8.871, 7.57, 5.529], [9.564, 9.436, 9.631]], "H": [[0.351, 9.964, 9.627], [9.951, 1.386, 8.365], [5.036, 3.351, 0.656], [2.43, 0.798, 8.819], [7.522, 2.739, 6.578], [5.26, 9.15, 6.276], [4.438, 6.572, 6.511], [9.667, 4.46, 3.541], [7.668, 8.77, 8.244], [7.836, 3.553, 2.02], [0.867, 3.17, 7.765], [8.454, 2.265, 8.47], [6.614, 2.218, 8.588], [5.154, 2.704, 6.915], [0.638, 4.288, 2.228], [9.62, 8.711, 8.815], [5.346, 4.487, 5.34], [0.815, 6.4, 4.419], [5.845, 7.421, 7.126], [2.007, 6.17, 3.14], [1.048, 9.61, 2.468], [2.237, 7.116, 5.451], [3.816, 6.753, 4.254], [8.612, 2.269, 0.168], [4.177, 0.145, 6.972], [1.182, 7.287, 1.84], [3.012, 1.83, 5.317], [6.31, 0.677, 7.493], [1.831, 1.842, 7.123], [6.055, 8.857, 4.098], [3.2, 1.216, 3.092], [6.034, 5.037, 0.051], [8.95, 0.033, 6.439], [5.264, 1.666, 4.773], [1.867, 9.522, 0.696], [0.061, 3.795, 5.723]], "O": [[3.303, 5.55, 1.066], [3.381, 3.688, 4.019], [1.035, 1.832, 1.279], [2.981, 5.051, 6.103], [3.572, 2.67, 1.708], [2.122, 3.712, 10.002]], "Si": [[4.147, 9.68, 1.852], [6.015, 5.028, 2.656], [2.427, 2.322, 0.603], [4.588, 6.515, 1.54], [6.413, 8.719, 0.309], [5.03, 6.069, 8.893], [4.5, 3.161, 2.984], [2.881, 5.173, 9.627], [9.834, 1.273, 1.963], [6.699, 1.456, 1.264], [2.172, 4.414, 4.812], [3.461, 8.187, 9.618], [4.889, 0.893, 9.38], [8.163, 7.016, 2.97], [7.994, 1.834, 4.27], [9.422, 8.608, 1.12], [3.109, 4.104, 7.481], [7.169, 9.387, 3.295]]}}, "run_times": ["melt and quenches on learned NEPs in LAMMPS, and an anneal on PET-MAD-S 1.6, 6 runs (123 to 126 atoms): 6,623 to 7,462 s each on 4 vCPUs (AMD EPYC).", "r²SCAN+rVV10 relaxation in VASP, 6 runs (123 to 126 atoms): 415 to 905 s each on 16 vCPUs (AMD EPYC, Intel Xeon).", "a step, with no result, 4 runs: 58 to 7,009 s each on 16 vCPUs (AMD EPYC, Intel Xeon).", "r²SCAN+rVV10 elastic constants in VASP, 6 runs (123 to 126 atoms): 597 to 1,417 s each on 16 vCPUs (AMD EPYC, Intel Xeon).", "HSE06 levels in VASP, 4 runs (123 to 126 atoms): 83 to 623 s each on 16 vCPUs (AMD EPYC, Intel Xeon).", "r²SCAN optical spectrum in VASP, 4 runs (123 to 126 atoms): 438 to 669 s each on 16 vCPUs (AMD EPYC, Intel Xeon)."]}